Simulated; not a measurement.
{"formula": "SrAu2In2", "space_group": "Pnma", "property": "relaxed structure and formation energy", "method": {"name": "r²SCAN", "program": "our DFT code", "known_error": "On alloys and other crystals with few anions or none in our tests, it missed measured formation enthalpies by 0.05 eV per atom and volumes by 1.5% on average. Its competing phases and elements may have used one too. Put on one zero, their energies agreed within 0.13 meV per atom in nine of ten, but about one magnetic run in fifty ended in another state."}, "notes": ["A learned potential took the relaxation's first steps, and DFT finished it. No distortion of lower symmetry was looked for, except any that an order of spins or orbitals brings, so the crystal may be unstable against one.", "The values with spin–orbit coupling rest on a further run, with no atom moved. All the others leave it out. In our tests on six compounds, our DFT code and VASP differed by 0.01 eV per atom on average in the coupling's effect on the formation energy.", "The hull is built from a list of measured and predicted phases of these elements, in the same method. Most of those were relaxed by a learned potential and then loosely by DFT, which in a few left the potential's cell as it was.", "In our tests the cohesive energies of 22 transition metals missed by 0.4 eV per atom on average, and a compound carries its elements' errors in proportion.", "The states at the Fermi level are averaged over about 0.1 eV.", "A label such as Au1 counts that element's sites, in the structure's order."], "caution": "Some of these results are doubtful; see the notes after them.", "structure": {"cell": {"a": 8.627, "b": 4.651, "c": 12.363}, "sites": [["Sr", "4c", 0.2123, 0.25, 0.1674], ["Au", "4c", 0.4063, 0.25, 0.4831], ["Au", "4c", 0.4858, 0.25, 0.8312], ["In", "4c", 0.0958, 0.25, 0.4477], ["In", "4c", 0.1496, 0.25, 0.86]], "relaxed_in": "r²SCAN", "before_relaxation": {"source": "a measured one from the Crystallography Open Database", "space_group": "Pnma", "cell": {"a": 8.532, "b": 4.6, "c": 12.282}, "sites": [["Sr", "4c", 0.2106, 0.25, 0.1675], ["Au", "4c", 0.4069, 0.25, 0.4843], ["Au", "4c", 0.4907, 0.25, 0.8305], ["In", "4c", 0.096, 0.25, 0.448], ["In", "4c", 0.1531, 0.25, 0.8606]]}}, "values": {"formation_energy_eV_per_atom": -0.641, "energy_above_hull_meV_per_atom": 0, "cohesive_energy_eV_per_atom": 3.33, "band_gap_eV": 0.0, "states_at_fermi_level_per_eV_per_atom": 0.43, "unenhanced_sommerfeld_coefficient_mJ_per_K2_per_mol_of_atoms": 1.02, "density_g_per_cm3": 9.52, "volume_Å3_per_atom": 24.8, "magnetic_order": "none", "formation_energy_with_spin_orbit_eV_per_atom": -0.653, "band_gap_with_spin_orbit_eV": 0.0, "states_at_fermi_level_with_spin_orbit_per_eV_per_atom": 0.42, "dimensions_of_bonding": 3, "is_polar": false, "nearest_neighbours_Å": {"Au–In": 2.71, "Sr–Au": 3.23}, "neighbours": {"Sr": "7 Au at 3.23 to 3.53 Å and 9 In at 3.54 to 3.94 Å", "Au1": "4 In (1 at 2.71, 2 at 2.82 and 1 at 2.86 Å), 2 Au at 2.86 Å and 3 Sr (1 at 3.23 and 2 at 3.41 Å)", "Au2": "5 In at 2.75 to 2.92 Å and 4 Sr (2 at 3.49 and 2 at 3.53 Å)", "In1": "4 Au (1 at 2.71, 2 at 2.82 and 1 at 2.89 Å), 4 In (2 at 3.13 and 2 at 3.38 Å) and 2 Sr at 3.60 and 3.61 Å", "In2": "5 Au at 2.75 to 2.92 Å, 2 In at 3.38 Å and 5 Sr (2 at 3.54, 1 at 3.84 and 2 at 3.91 Å)"}, "lowest_mixture_of_other_formulas": [{"formula": "Sr2Au3In4", "space_group": "P-62m", "share_of_atoms": 0.514, "formation_energy_eV_per_atom": -0.649, "structure_is_from": "the Materials Project"}, {"formula": "SrAu3In3", "space_group": "Pmmn", "share_of_atoms": 0.4, "formation_energy_eV_per_atom": -0.562, "structure_is_from": "the Materials Project"}, {"formula": "SrAu2", "space_group": "Imma", "share_of_atoms": 0.086, "formation_energy_eV_per_atom": -0.793, "structure_is_from": "the Materials Project"}], "energy_above_that_mixture_meV_per_atom": -15}, "measured": ["Measured at an unlisted temperature: a = 8.532 Å, b = 4.600 Å and c = 12.282 Å (Dai and Corbett, Inorganic Chemistry, 2007; COD 4308152). The relaxed volume is 2.9% larger. In the measured cell, the relaxed fractional coordinates put every atom within 0.05 Å of its measured place.", "Measured: volume 24.10 Å³/atom (273 K, diffraction)."], "notes_on_the_results": {"notes": ["The formation energy is relative to fcc Sr (ferromagnetic in r²SCAN, unlike the real metal; the moments lower it by about 8 meV per atom), fcc Au and tetragonal In.", "Learned potentials relaxed some other structures of this formula and put them higher, and DFT didn't calculate them, so one may still be lower. The nearest is in space group P4/nmm, and is estimated to lie about 25 meV per atom higher.", "The relaxed crystal is itself among the listed phases, one from the Materials Project, and the Materials Project or the COD lists a sample in its space group.", "No lower state came from starting with parallel spins."]}, "run_times": {"relaxation_and_ground_state": ["Our DFT code, r²SCAN single point, 2 runs (20 atoms): 25 s (72 k-points, light settings) and 28 s (24 k-points, spin-polarised) on 4 vCPUs (AMD EPYC).", "Our DFT code, r²SCAN single point, 3 runs (20 atoms): from 13 s to 19 s (both of those: 72 k-points, spin-polarised, light settings) on 16 vCPUs, summing to 48 s.", "Our DFT code, r²SCAN relaxation (20 atoms, 96 k-points, 4 steps): 19 s on 16 vCPUs (AMD EPYC).", "Our DFT code, r²SCAN single point with band energies (20 atoms, 108 k-points, bands at 108 k-points): 34 s on 16 vCPUs (AMD EPYC).", "Our DFT code, r²SCAN single point with density of states (20 atoms, 48 k-points, 384-point k-mesh for the density of states): 57 s on 16 vCPUs (Intel Xeon).", "Our DFT code, r²SCAN+SOC single point with density of states (20 atoms, 48 k-points, 384-point k-mesh for the density of states): 1.9 min on 16 vCPUs (AMD EPYC).", "Together these used 76 vCPU-minutes."]}}